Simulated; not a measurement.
{"step": "SiH3Cl* → SiH3* + Cl*", "covered_by": "CH3*, 12 in the cell, or 7.8 a nm²", "face": "NbSi₂(10-12)", "about": "Part of a network of reactions for the thermal atomic layer deposition of NbSi2 on itself. The slab was cut from the crystal at rev-vdW-DF2's lattice (a = 4.810, c = 6.607 Å), and is 7.6 Å thick, with its lowest 52% of atoms held and Si outermost. In rev-vdW-DF2 it had the lowest surface energy, by only 1 to 3%, of 24 endings of 6 low-index faces that aren't polar, each in its smallest cell, at chemical potentials midway between those of the film's equilibria with its two neighbouring solids. In rev-vdW-DF2's tests of this slab with Cl, CO and an adatom, a finer k-mesh than the energies' moved an energy of adsorption by up to 0.006 eV (0.5%), a wider cell (where the site was the same) by 0.01 eV (1.0%), and more held layers by 0.03 eV (2.5%), where the percentages are of those energies' mean size.", "method": "Plane-wave PAW DFT in our DFT code. rev-vdW-DF2 made the structures and vibrations, from starts that learned potentials proposed, and r²SCAN+rVV10, optB88-vdW and RPBE are single points on those structures. optB88-vdW is close kin to rev-vdW-DF2, so their agreement shows little. RPBE has no dispersion, so it binds large fragments too weakly, to the slab and to each other. A star marks what is adsorbed. Energies are electronic, with no zero-point energy unless they say so. PET-MAD ran with D3 dispersion. The slab is Nb27Si60, with its lowest 45 atoms held, in a cell of 1.53 nm² by 25 Å, with a dipole correction. Its k-mesh is 2×2 shifted for structures and 3×3 shifted for energies, which are extrapolated from a Gaussian smearing of 0.2 eV. Each energy had a search for lower electronic states. rev-vdW-DF2's also tested for a magnet, and the other methods have spin only where it found one. In a bond or a structure the slab's atoms are marked (s) and the layer's (l), and z is from the slab's highest atom under the layer alone. Atoms count as bonded within 1.22 times the sum of their covalent radii plus 0.1 Å, and hollows of different stacking aren't told apart. Wavenumbers are with the slab held still, so by the reduced mass the stretch of a bond to one of its atoms is too low, by up to about half where that atom is much the lighter. The layer is held still too, so the stretch of a heavy atom's bond to one of its light atoms can be several times too low. The layer's copies are spectators, and whatever the equation names is added to them. Every structure has that same count, which stay whole on the slab but are arranged anew, and its energy is taken against the layer alone, as its own search arranged it, which needn't be the lowest way. What is added can squeeze the spectators into the rest of a small cell, which can cost more than on a wide face at this coverage. Only a metal atom that is added, bare or in a complex, may bond to spectators, and not if one of its ligands is their like. Any other bond to one counts as another species, and so as another step. Whether such a layer would form, or last at a process's temperature, isn't tested here. Each reactant and product is at its lowest found, in a cell of its own with the whole layer. But SiH3Cl* was sought by landing the free molecule, so a lower form may lie behind a barrier. A path may pass through such a form, and the values still count from the given one.", "the_layer_alone_in_rev-vdW-DF2": {"copies_by_their_bonds": {"C to 1 Si": 6, "C to 1 Nb and 1 Si; H to 1 Nb": 5, "C to 1 Nb": 1}, "it_rebuilds_the_face": "It moves atoms of the slab by up to about 1.5 Å."}, "search": "The learned potential PET-MAD began 18 scans and 40 guesses with the bonds half made, tried tops in 96 further arrangements of the spectators, and refined the lowest. DFT tried 3 of its lowest paths, and a lower one may exist. Moves between sites, of the spectators too, are taken to be faster than the step.", "known_errors": ["Against 15 barriers of small molecules on Ru, Rh, Ir and NiAl, derived from measurements (three are those of functionals that match molecular beams, one of them RPBE), the mean absolute error was 0.41 eV (46% of the mean size) in rev-vdW-DF2, 0.50 (55%) in r²SCAN+rVV10, 0.35 (39%) in optB88-vdW and 0.16 (18%) in RPBE. On average rev-vdW-DF2 put the 7 from the gas 0.56 eV (77%) too low, the 5 splittings on the surface 0.29 eV (31%) too low and the 3 recombinations 0.28 eV (22%) too high. In rev-vdW-DF2, 29 differences between them of over 0.2 eV (0.87 on average) were 58% off, and 86% had the right sign. So rev-vdW-DF2 missed our pass mark (0.2 eV and 25%, with differences under 50% off and 85% right in sign). RPBE met it. Trends between faces are barely tested. No measured case had a halogen, a precursor or a large ligand, or was on Mo or a silicide.", "That check is of clean faces. Among spectators only two values were checked, water's binding among O on Ru and CO's barrier to burning among O on Rh (with 0.44 of a layer, against the measured 0.5), and the mean absolute error was 0.18 eV (20% of the mean size) in rev-vdW-DF2, 0.33 (37%) in r²SCAN+rVV10, 0.18 (21%) in optB88-vdW and 0.27 (30%) in RPBE. These are too few for a pass.", "A lower arrangement may exist. A fragment that is no step's reactant has seldom had such a start.", "Of 161 random states and tops on covered faces, a search twice as long from another seed found one lower by over 0.1 eV for 29 (18%), by 1.12 eV at most, and only a higher one for 25. It found one for 1 of the 2 that had none.", "In 14 random cases with no spin in the narrower cells, VASP's r²SCAN+rVV10 gave the saddles' heights over their two ends within 0.008 eV of this program's on average (1.0% of their mean size), and 0.04 eV at worst."], "outcome": "The top is a saddle that was converged on DFT's forces, with a negative curvature along its mode. DFT relaxations from its two sides gave the structures before and after it. Those could stop at 0.05 eV/Å, so either may be a shelf and no true minimum.", "top_above_the_reactants_eV": {"covered": {"rev-vdW-DF2": 0.8, "r²SCAN+rVV10": 0.94, "optB88-vdW": 0.78, "RPBE": 1.01, "range": "0.23 eV, 26% of their mean size (0.16 eV without RPBE)"}, "clean": {"rev-vdW-DF2": 0.22, "r²SCAN+rVV10": 0.23, "optB88-vdW": 0.28, "RPBE": 0.24}}, "top_above_the_free_molecule_eV": {"covered": {"rev-vdW-DF2": 0.46, "r²SCAN+rVV10": 0.49, "optB88-vdW": 0.62, "RPBE": 1.67, "range": "1.21 eV, 149% of their mean size (0.16 eV without RPBE)", "signs": "agree"}, "clean": {"rev-vdW-DF2": -0.78, "r²SCAN+rVV10": -0.8, "optB88-vdW": -0.57, "RPBE": 0.02}}, "top_above_the_products_eV": {"covered": {"rev-vdW-DF2": 1.31, "r²SCAN+rVV10": 1.3, "optB88-vdW": 1.34, "RPBE": 1.24, "range": "0.10 eV, 8% of their mean size (0.04 eV without RPBE)"}, "clean": {"rev-vdW-DF2": 0.83, "r²SCAN+rVV10": 0.93, "optB88-vdW": 0.97, "RPBE": 0.77}}, "reaction_energy_eV": {"covered": {"rev-vdW-DF2": -0.51, "r²SCAN+rVV10": -0.36, "optB88-vdW": -0.56, "RPBE": -0.23, "range": "0.33 eV, 80% of their mean size (0.20 eV without RPBE)", "signs": "agree"}, "clean": {"rev-vdW-DF2": -0.61, "r²SCAN+rVV10": -0.7, "optB88-vdW": -0.69, "RPBE": -0.53}}, "rise_of_the_top_from_the_clean_face_eV": {"rev-vdW-DF2": 1.24, "r²SCAN+rVV10": 1.29, "optB88-vdW": 1.19, "RPBE": 1.65, "range": "0.46 eV, 34% of their mean size (0.10 eV without RPBE)", "signs": "agree"}, "rates": {"about": "By transition-state theory, at kT/h over the highest in free energy of the top and the two sides, with no tunnelling, diffusion or count of equivalent paths. Where two fragments meet, a constant is per site, and is to be multiplied by both coverages. The adsorbate's atoms vibrate harmonically on a rigid slab, with imaginary modes and those under 50 cm⁻¹ raised to that, which understates the entropy of what is loosely bound. They leave out the layer's own vibrations and the entropy of its arrangements.", "°C": [200, 300, 400], "forward": {"rev-vdW-DF2_zero_point_change_to_the_top_eV": -0.03, "rev-vdW-DF2_prefactor_over_the_top_at_300_°C_per_s": "3.7e+12", "log10_rate_constant_per_s": {"rev-vdW-DF2": [4.4, 5.9, 6.9], "r²SCAN+rVV10": [2.9, 4.6, 5.8], "optB88-vdW": [4.6, 6.0, 7.0], "RPBE": [2.1, 4.0, 5.3], "range": [2.5, 2.0, 1.7], "range_without_RPBE": [1.7, 1.4, 1.2]}}, "backward": {"rev-vdW-DF2_zero_point_change_to_the_top_eV": -0.04, "rev-vdW-DF2_prefactor_over_the_top_at_300_°C_per_s": "5.6e+12", "log10_rate_constant_per_s": {"rev-vdW-DF2": [-0.8, 1.5, 3.2], "r²SCAN+rVV10": [-0.7, 1.7, 3.3], "optB88-vdW": [-1.1, 1.3, 3.0], "RPBE": [0.0, 2.2, 3.8], "range": [1.1, 0.9, 0.8], "range_without_RPBE": [0.4, 0.4, 0.3]}}, "from_the_gas": {"about": "Of an ideal gas that is trapped at every collision, and then either leaves or takes this step, on 15 sites a nm². It assumes a free way to where the path begins, which may be a ready hole in the layer, so the real chance may be orders of magnitude lower.", "collisions_per_site_and_s_at_10_Pa": [9900.0, 9000.0, 8300.0], "log10_chance_per_collision_if_the_way_in_is_free": {"rev-vdW-DF2": [-9.7, -8.8, -8.1], "r²SCAN+rVV10": [-10.0, -9.0, -8.3], "optB88-vdW": [-11.4, -10.1, -9.2], "RPBE": [-22.5, -19.3, -17.1], "range": [12.8, 10.5, 9.0], "range_without_RPBE": [1.7, 1.3, 1.1]}}}, "in_rev-vdW-DF2": {"apart": {"SiH3Cl*": "Si to 2 Nb and 1 Si; H to 1 Nb (×2)", "Cl*": "Cl to 2 Nb", "SiH3*": "Si to 2 Nb and 1 Si; H to 1 Nb"}, "along_the_path": {"before": {"eV_against_the_top_on_the_structures_mesh": -0.17, "parting_Si1–Cl5_Å": 2.19, "bonded": "Si to 2 Nb and 1 Si; H to 1 Nb (×2)"}, "top": {"eV_against_the_top_on_the_structures_mesh": 0.0, "parting_Si1–Cl5_Å": 2.69, "bonded": "Si to 2 Nb and 1 Si; H to 1 Nb (×2); Cl to 1 Si"}, "after": {"eV_against_the_top_on_the_structures_mesh": -0.05, "parting_Si1–Cl5_Å": 3.27, "bonded": "Si to 2 Nb and 3 Si; H to 1 Nb (×2); Cl to 1 Si"}}, "at_the_top": {"bonds_to_the_slab_Å": {"Si1–Nb(s)": [2.51, 2.57], "Si1–Si(s)": [2.6], "H3–Nb(s)": [1.88], "H4–Nb(s)": [1.89], "Cl5–Si(s)": [2.36]}, "own_bonds_Å": {"Si1–H2": 1.49, "Si1–H3": 1.73, "Si1–H4": 1.72, "Si1–Cl5": 2.69}, "bader_charge_e": -0.97, "bader_charges_e": {"Si1": 1.36, "H2": -0.62, "H3": -0.52, "H4": -0.51, "Cl5": -0.68}, "work_function_eV": {"the_layer_alone": 3.68, "with_it": 3.79}, "wavenumbers_cm-1": "50i 119 139 198 209 329 545 631 666 730 997 1068 1514 1529 2141", "to_the_nearest_spectators_Å": ["Cl5–H(l) 2.54", "Cl5–H(l) 2.59", "Cl5–H(l) 3.19"], "structure_Å": "Si1 0.00 0.00 0.23; H2 -0.60 -0.11 1.59; H3 1.11 -1.31 0.42; H4 -0.30 1.68 0.01; Cl5 2.13 0.99 1.54; Nb(s) -0.23 1.38 -1.85; Nb(s) 1.25 -1.50 -1.44; Si(s) 2.23 0.85 -0.82; H(l) 3.35 2.83 0.29; H(l) 0.97 3.30 1.32; H(l) 4.30 -1.35 1.70"}}, "notes": ["In RPBE the reactant lies above the free molecule at this structure, so barriers and rates from that state mean little there."], "doubts": ["Some of these results are doubtful; see the notes after them."], "notes_on_the_results": {"doubts": ["SiH3Cl*, with the layer, moves an atom of the slab by about 1.59 Å, so it doesn't simply lie on the face as that was cut.", "In rev-vdW-DF2 1 of 4 starts of SiH3Cl* on the clean face didn't stay as they were. The lowest of those became SiH2Cl* + H*, 0.10 eV above the given state, which may be short-lived.", "Cl*, with the layer, moves an atom of the slab by about 1.38 Å, so it doesn't simply lie on the face as that was cut.", "SiH3*, with the layer, moves an atom of the slab by about 1.54 Å, so it doesn't simply lie on the face as that was cut.", "The top, with the layer, moves an atom of the slab by about 1.63 Å, so it doesn't simply lie on the face as that was cut.", "In rev-vdW-DF2 the minimum just after the top is shallow, and lies about 1.26 eV above the products' own states. The way on from there wasn't followed, so the barrier may be too low."]}, "run_times": ["a search for a fragment's layers with the learned potential PET-MAD (167 atoms): 6,294 s on 16 vCPUs (AMD EPYC).", "anneals by molecular dynamics, and relaxations with a learned potential, and not DFT (135 atoms): 96 s on one shared H100.", "relaxations with a learned potential, and not DFT (135 atoms): 2 s on one shared H100.", "rev-vdW-DF2 relaxation of a slab in our DFT code, 5 runs (135 atoms): 147 to 368 s each on 16 vCPUs (AMD EPYC).", "rev-vdW-DF2 single point on a slab in our DFT code, with a search for lower electronic states, 3 runs (135 to 140 atoms): 59 to 356 s each on 16 vCPUs (AMD EPYC, Intel Xeon).", "a search for a fragment's poses with the learned potential PET-MAD (92 atoms): 336 s on 16 vCPUs (AMD EPYC).", "a search for a step's saddles with the learned potential PET-MAD, 2 runs (92 to 140 atoms): 671 to 3,109 s each on 16 vCPUs (AMD EPYC).", "a search for a fragment's poses among spectators with the learned potential PET-MAD (140 atoms): 1,830 s on 16 vCPUs (Intel Xeon).", "rev-vdW-DF2 search for a saddle and its ends in our DFT code, with the learned potential PET-MAD choosing the steps, 3 runs (140 atoms): 466 to 1,237 s each on 16 vCPUs (AMD EPYC, Intel Xeon).", "r²SCAN+rVV10 single point on a slab in our DFT code, with a search for lower electronic states, 2 runs (135 to 140 atoms): 246 to 300 s each on 16 vCPUs (AMD EPYC, Intel Xeon).", "optB88-vdW single point on a slab in our DFT code, with a search for lower electronic states, 2 runs (135 to 140 atoms): 65 to 78 s each on 16 vCPUs (AMD EPYC).", "RPBE single point on a slab in our DFT code, with a search for lower electronic states, 2 runs (135 to 140 atoms): 50 to 64 s each on 16 vCPUs (AMD EPYC).", "rev-vdW-DF2 force constants of an adsorbate by finite differences in our DFT code (140 atoms): 566 s on 16 vCPUs (Intel Xeon)."]}